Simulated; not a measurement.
{"formula": "Cs2TlZn2F7", "space_group": "I4/mmm", "property": "relaxed structure and formation energy", "method": {"name": "r²SCAN", "program": "our DFT code", "known_error": "On oxides and halides in our tests, it missed measured formation enthalpies by 0.07 eV per atom and volumes by 1% on average. Its competing phases and elements may have used any of our builds. Put on one zero, their energies agreed within 0.13 meV per atom in nine of ten, but about one magnetic run in fifty ended in another state."}, "notes": ["A learned potential took the relaxation's first steps, and DFT finished it. No distortion of lower symmetry was looked for, except any that an order of spins or orbitals brings, so the crystal may be unstable against one.", "The values with spin–orbit coupling rest on a further run, with no atom moved. All the others leave it out. In our tests on six compounds, our DFT code and VASP differed by 0.01 eV per atom on average in the coupling's effect on the formation energy.", "The hull is built from a list of measured and predicted phases of these elements, in the same method. Most of those were relaxed by a learned potential and then loosely by DFT, which in a few left the potential's cell as it was.", "Without spin–orbit coupling, which lowers free atoms of Tl, Pb, Bi and Po, the cohesive energy is too high.", "A label such as F1 counts that element's sites, in the structure's order.", "The formation energy is relative to bcc Cs, hcp Tl, hcp Zn and F₂ molecules.", "Our list of phases has no other structure of this formula, so none was compared.", "Without spin–orbit coupling, the gap in r²SCAN of a halide of Tl or Pb is typically about 10% too narrow."], "values": {"formation_energy_eV_per_atom": -2.631, "energy_above_hull_meV_per_atom": 13, "cohesive_energy_eV_per_atom": 3.68, "band_gap_eV": 4.82, "gap_is_direct": false, "least_direct_gap_eV": 5.18, "density_g_per_cm3": 6.06, "volume_Å3_per_atom": 16.75, "magnetic_order": "none", "formation_energy_with_spin_orbit_eV_per_atom": -2.615, "band_gap_with_spin_orbit_eV": 4.74, "least_direct_gap_with_spin_orbit_eV": 4.94, "dimensions_of_bonding": 3, "is_polar": false, "nearest_neighbours_Å": {"Zn–F": 1.99, "Tl–F": 2.92, "Cs–F": 2.98}, "neighbours": {"Cs": "9 F (4 at 2.98, 4 at 3.02 and 1 at 3.17 Å)", "Tl": "12 F (8 at 2.92 and 4 at 2.97 Å) [TlF₁₂ cuboctahedron]", "Zn": "6 F (1 at 1.99, 1 at 2.02 and 4 at 2.10 Å) [ZnF₆ octahedron]", "F1": "2 Zn at 2.02 Å (180° apart) and 4 Tl at 2.97 Å", "F2": "1 Zn at 1.99 Å and 5 Cs (4 at 2.98 and 1 at 3.17 Å)", "F3": "2 Zn at 2.10 Å (180° apart), 2 Tl at 2.92 Å and 2 Cs at 3.02 Å"}, "shortest_distances_of_other_pairs_Å": {"Tl–Zn": 3.59, "Cs–Zn": 3.69}, "lowest_mixture_of_other_formulas": [{"formula": "Cs4Zn3F10", "space_group": "Cmce", "share_of_atoms": 0.708, "formation_energy_eV_per_atom": -2.819, "structure_is_from": "the Materials Project"}, {"formula": "Tl2ZnF4", "space_group": "I4/mmm", "share_of_atoms": 0.292, "formation_energy_eV_per_atom": -2.221, "structure_is_from": "OQMD"}], "energy_above_that_mixture_meV_per_atom": 13}, "structure": {"cell": {"a": 4.2, "c": 22.787}, "sites": [["Cs", "4e", 0, 0, 0.1845], ["Tl", "2a", 0, 0, 0], ["Zn", "4e", 0, 0, 0.4113], ["F", "2b", 0, 0, 0.5], ["F", "4e", 0, 0, 0.3238], ["F", "8g", 0, 0.5, 0.089]], "relaxed_in": "r²SCAN", "before_relaxation": {"source": "a calculated one from the Alexandria database", "space_group": "I4/mmm", "cell": {"a": 4.284, "c": 23.162}, "sites": [["Cs", "4e", 0, 0, 0.1834], ["Tl", "2a", 0, 0, 0], ["Zn", "4e", 0, 0, 0.4109], ["F", "2b", 0, 0, 0.5], ["F", "4e", 0, 0, 0.3231], ["F", "8g", 0, 0.5, 0.0891]]}}, "notes_on_the_results": {"notes": ["Through its 12 F, Tl shares faces with 4 Tl and 8 Zn, and corners with 4 Tl. Through its 6 F, Zn shares faces with 4 Tl, and corners with 5 Zn (Zn–F–Zn 180°). That count leaves out Cs.", "No moments survive from a start with parallel spins.", "The band gap is indirect, from the zone-boundary point k = (0.5, 0, 0.5) to the zone-boundary point k = (0, 0, 1). The least direct gap lies at the zone-boundary point k = (0.5, 0, 0.5). Here k is in the reciprocal axes of the conventional cell."]}, "run_times": {"relaxation_and_ground_state": ["The learned potential PET-MAD, first guess at the structure, which DFT may not use (12 atoms): 17 s on 4 vCPUs (AMD EPYC).", "Our DFT code, r²SCAN single point, 3 runs (12 atoms): from 6 s (49 k-points) to 13 s (243 k-points) on 4 vCPUs (Intel Xeon), summing to 32 s.", "Our DFT code, r²SCAN relaxation (12 atoms, 49 k-points, 5 steps): 13 s on 4 vCPUs (Intel Xeon).", "Our DFT code, r²SCAN single point with band energies, 2 runs (12 atoms, 49 k-points): 10 s (bands at 17 k-points) and 14 s (bands at 48 k-points) on 4 vCPUs (Intel Xeon).", "Our DFT code, r²SCAN+SOC single point with band energies (12 atoms, 49 k-points, bands at 8 k-points): 10 s on 16 vCPUs (Intel Xeon).", "Together these used 8.4 vCPU-minutes."]}}